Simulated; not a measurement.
{"formula": "CuFeCr4Se4S4", "space_group": "F-43m", "property": "refractive index and optical absorption", "method": {"name": "r²SCAN by independent particles, moved to HSE06's gap, without excitons, local fields, phonons or spin–orbit coupling", "program": "dft", "known_error": "We have no test on magnets, and in our tests on 54 other crystals with direct gaps over 1.2 eV, it missed the refractive index measured below the gap by 3% on average."}, "notes": ["HSE06 can open a false gap in a magnetic chalcogenide, pnictide or intermetallic compound of V, Cr, Fe, Co or Ni that is really a metal, or make a real gap far too wide: in one of our tests three times the measured one.", "The onsets share the error of HSE06's gap. In our tests on 44 magnetic insulators of 3d metals, HSE06 missed the measured gap, mostly an edge of absorption, by 0.7 eV on average, and was usually too wide.", "The remaining notes are on the crystal's structure and ground state.", "r²SCAN's large moments can open a gap in a chalcogenide or pnictide of Fe, Co or Ni that is really a metal, as FeSe is, though a real gap may also be over twice as wide.", "r²SCAN can choose the wrong magnetic order, or give one to a crystal that really has none."], "caution": "Some of these results are doubtful; see the notes after them.", "values": {"refractive_index_at_long_wavelengths": 3.41, "electronic_permittivity": 11.7, "refractive_index_at_589_nm": 2.88, "abbe_number": null, "onset_of_direct_absorption_at_1_per_μm_eV": 1.54, "onset_above_band_gap_eV": 0.62, "onset_of_direct_absorption_at_10_per_μm_eV": 1.64, "direct_absorption_at_589_nm_per_μm": 71, "efficiency_of_an_ideal_solar_cell_0.5_μm_thick_by_direct_absorption_percent": 15.6}, "structure": {"cell": {"a": 10.198}, "sites": [["Cu", "4a", 0, 0, 0], ["Fe", "4c", 0.25, 0.25, 0.25], ["Cr", "16e", 0.6317, 0.6317, 0.6317], ["Se", "16e", 0.3833, 0.3833, 0.3833], ["S", "16e", 0.8662, 0.8662, 0.8662]], "relaxed_in": "r²SCAN", "starting_structure": "a calculated one from the Materials Project"}, "ground_state": {"method": "r²SCAN", "program": "dft", "energy_above_hull_meV_per_atom": 22, "magnetic_order": "ferrimagnetic"}, "notes_on_the_results": {"notes": ["Every transition is moved up by 0.77 eV, which makes the least direct gap 1.53 eV, as in HSE06. The band gap in HSE06 is 0.91 eV, and without a phonon or the flip of a spin nothing is absorbed between the two.", "The transition across r²SCAN's least direct gap, at X, is weak: its Kane energy 2|p|²/m is 0.15 eV, as a mean over polarisations. That is summed over the 2 transitions within about 0.03 eV of the lowest. The first transition at that point whose mean Kane energy is 1 eV or more lies 1.75 eV higher.", "Up to 9 eV, the mean ε₂, smoothed, has peaks of 17 at 2.0 eV and 10 at 4.5 eV.", "Light of 589 nm lies above the direct gap, so the index there is the real part of a complex one, which we haven't tested and which can change fast with the wavelength. The index doesn't rise from 656 nm to 486, where it is 3.93 and 2.69, so it has no Abbe number.", "Sunlight (AM1.5G) offers 52.1 mA/cm² above the band gap of 0.91 eV, of which a film 500 nm thick on a mirror, with no reflection at its front, absorbs 27.7 by direct transitions. With only the radiative loss of a perfect absorber with that gap, a film's efficiency would be 15.6%. That is as uncertain as the absorption near the edge.", "The shift exceeds the gap that it corrects, so the strength of the absorption near the edge is uncertain. Where that absorption is strong, the index is uncertain too, even at long wavelengths. In a magnet one shift for all transitions is crude, and those within an ion's own shell, which colour many such crystals, are missing."]}, "run_times": {"this_property": ["HSE06 single point with band energies (14 atoms, 3×3×3 k-mesh, bands at 4 k-points, spin-polarised): 79 s on 16 vCPUs (AMD EPYC).", "PBEsol+U single point, 4 runs (14 atoms, 2×2×2 k-mesh, spin-polarised): 11 s to 2.3 min each on 4 vCPUs (AMD EPYC), summing to 6.5 min.", "PBEsol+U search for the lowest filling of the orbitals (14 atoms, 2×2×2 k-mesh, spin-polarised, light settings): 3.3 min on 4 vCPUs (AMD EPYC).", "PBEsol+U single point, 3 runs (14 atoms, 2×2×2 k-mesh, spin-polarised): 10 to 19 s each on 4 vCPUs (AMD EPYC), summing to 40 s.", "HSE06 single point with band energies (14 atoms, 3×3×3 k-mesh, bands at 4 k-points, spin-polarised): 4.6 min on 16 vCPUs (AMD EPYC).", "r²SCAN single point with independent-particle optics, 2 runs (14 atoms, 6×6×6 k-mesh, spin-polarised): 2.0 min (1 k-point for the optics, 45 empty bands) and 13 min (78 empty bands) on 4 vCPUs (AMD EPYC).", "Together these used 3.3 vCPU-hours."]}}